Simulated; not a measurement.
{"formula": "RbBa2Cl5", "space_group": "Immm", "property": "relaxed structure and formation energy", "method": {"name": "r²SCAN+rVV10", "program": "dft"}, "notes": ["A learned potential took the relaxation's first steps, and DFT finished it. No distortion of lower symmetry was looked for, except any that an order of spins or orbitals brings, so the crystal may be unstable against one.", "The hull is built from a list of measured and predicted phases of these elements, in the same method. Most of those were relaxed by a learned potential and then loosely by DFT, which in a few left the potential's cell as it was.", "A label such as Cl1 counts that element's sites, in the structure's order.", "The formation energy is relative to bcc Rb, bcc Ba and Cl₂ molecules.", "Our list of phases has no other structure of this formula, so none was compared.", "The gap of a halide in r²SCAN+rVV10 is typically 25 to 35% too narrow, by our tests."], "values": {"formation_energy_eV_per_atom": -2.75, "energy_above_hull_meV_per_atom": 93, "cohesive_energy_eV_per_atom": 4.23, "band_gap_eV": 4.97, "gap_is_direct": true, "least_direct_gap_eV": 4.97, "density_g_per_cm3": 3.29, "volume_Å3_per_atom": 33.91, "magnetic_order": "none", "dimensions_of_bonding": 3, "is_polar": false, "nearest_neighbours_Å": {"Ba–Cl": 2.92, "Rb–Cl": 3.72}, "neighbours": {"Rb": "10 Cl (8 at 3.72 and 2 at 3.79 Å)", "Ba": "7 Cl (1 at 2.92, 4 at 3.10 and 2 at 3.12 Å)", "Cl1": "2 Ba at 2.92 Å (180° apart) and 2 Rb at 3.79 Å", "Cl2": "3 Ba (2 at 3.10 and 1 at 3.12 Å) and 2 Rb at 3.72 Å"}, "lowest_mixture_of_other_formulas": [{"formula": "BaCl2", "space_group": "Pnma", "share_of_atoms": 0.562, "formation_energy_eV_per_atom": -3.03, "structure_is_from": "the Materials Project"}, {"formula": "Rb2BaCl4", "space_group": "I-42d", "share_of_atoms": 0.438, "formation_energy_eV_per_atom": -2.602, "structure_is_from": "the Materials Project"}], "energy_above_that_mixture_meV_per_atom": 93}, "structure": {"cell": {"a": 4.544, "b": 7.583, "c": 15.747}, "sites": [["Rb", "2a", 0, 0, 0], ["Ba", "4j", 0.5, 0, 0.3143], ["Cl", "2d", 0.5, 0, 0.5], ["Cl", "8l", 0, 0.2691, 0.3497]], "relaxed_in": "r²SCAN+rVV10", "before_relaxation": {"source": "a guess, made by putting other elements into a known structure and scaling its cell", "space_group": "Immm", "cell": {"a": 4.644, "b": 7.627, "c": 16.056}, "sites": [["Rb", "2a", 0, 0, 0], ["Ba", "4j", 0.5, 0, 0.3163], ["Cl", "2d", 0.5, 0, 0.5], ["Cl", "8l", 0, 0.2584, 0.3412]]}}, "notes_on_the_results": {"notes": ["Through its 7 Cl, Ba shares edges with 6 Ba, and a corner with 1 Ba. That count leaves out Rb.", "No moments survive from a start with parallel spins.", "The band gap is direct, at Γ."], "on_the_method": {"known_error": "On compounds with a large volume per atom in our tests, it missed measured formation enthalpies by 0.06 eV per atom and volumes by 1.7% on average. Its competing phases and elements may have used any of our builds. Put on one zero, their energies agreed within 0.13 meV per atom in nine of ten, but about one magnetic run in fifty ended in another state."}}, "run_times": {"relaxation_and_ground_state": ["The learned potential PET-MAD, first guess at the structure, which DFT may not use (8 atoms): 13 s on 4 vCPUs (AMD EPYC).", "r²SCAN+rVV10 single point, 2 runs (8 atoms): 10 s (135 k-points) and 13 s (45 k-points, spin-polarised) on 4 vCPUs (Intel Xeon).", "r²SCAN+rVV10 relaxation (8 atoms, 45 k-points, 6 steps): 9 s on 4 vCPUs (Intel Xeon).", "r²SCAN+rVV10 single point with band energies, 2 runs (8 atoms, 45 k-points): 3 s (bands at 5 k-points) and 14 s (bands at 42 k-points) on 4 vCPUs.", "Together these used 4.1 vCPU-minutes."]}}